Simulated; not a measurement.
{"formula": "CeAuI6", "space_group": "P-1", "property": "magnetic ground state among collinear orders", "method": {"name": "r²SCAN+rVV10", "program": "dft", "known_error": "On compounds of Ce, Yb and the actinides in our tests, it told rightly whether a magnet has a net moment or is an antiferromagnet in 29 of 41, and gave moments to 30 of 43 that have no magnetic order. Its competing phases and elements may have used any of our builds. Put on one zero, their energies agreed within 0.13 meV per atom in nine of ten, but about one magnetic run in fifty ended in another state."}, "notes": ["The moments are spins alone, and a site's is that within a sphere whose radius is about 0.4 of its atom's shortest bond.", "The values with spin–orbit coupling rest on a further run, with no atom moved and the spins started along c. All the others leave it out.", "r²SCAN leaves the 4f electron of trivalent Ce at the Fermi level, which can make an insulator a metal. A partly filled 4f shell has several states in r²SCAN, and a calculation can end in one that is up to 0.1 eV per atom above the lowest.", "Without a U, r²SCAN+rVV10 can turn an insulating oxide or halide with moments into a metal.", "r²SCAN+rVV10 can give a metal moments that are too large, or that the real one lacks, and can choose the wrong order.", "The moment on Ce is the spin alone, without the orbital moment, which opposes the spin and is usually larger."], "caution": "Some of these results are doubtful; see the notes after them.", "values": {"magnetic_order": "antiferromagnetic", "kind_of_order_is_decided_in_this_method": false, "net_moment_μB_per_formula_unit": 0.0, "site_moments_μB": {"Ce": [0.49, -0.49]}, "with_spin_orbit": {"sizes_of_spin_moments_μB": {"Ce": 0.44}}, "without_it_on_the_same_k_points": {"sizes_of_spin_moments_μB": {"Ce": 0.48}}, "list_of_orders": [{"order": "spins opposed in half of the Ce–Ce pairs at 7.10 Å and none at 7.34 Å", "energy_meV_per_magnetic_atom": -0.8}, {"order": "parallel spins", "energy_meV_per_magnetic_atom": 0}, {"order": "the ground state's order (spins opposed in half of the Ce–Ce pairs at 7.10 Å and all at 7.34 Å)", "energy_meV_per_magnetic_atom": 1.1}, {"order": "spins opposed in none of the Ce–Ce pairs at 7.10 Å and all at 7.34 Å", "energy_meV_per_magnetic_atom": 1.6}, {"order": "spins opposed in all of the Ce–Ce pairs at 7.10 Å and all at 7.34 Å", "energy_meV_per_magnetic_atom": 4.0}]}, "structure": {"cell": {"a": 7.101, "b": 7.103, "c": 7.345, "alpha": 88.12, "beta": 77.42, "gamma": 64.94}, "sites": [["Ce", "1a", 0, 0, 0], ["Au", "1b", 0, 0, 0.5], ["I", "2i", 0.0447, 0.2934, 0.6898], ["I", "2i", 0.3235, 0.0169, 0.214], ["I", "2i", 0.3396, 0.6317, 0.7614]], "relaxed_in": "r²SCAN+rVV10", "starting_structure": "a calculated one from the Alexandria database"}, "ground_state": {"method": "r²SCAN+rVV10", "program": "dft", "energy_above_hull_meV_per_atom": 84}, "notes_on_the_results": {"notes": ["By their coarse meshes of k-points, the list's energies can be several meV off.", "The crystal's relaxation began in space group C2/m with 8 atoms in the primitive cell, and didn't keep that symmetry.", "The magnetic order is undecided, since the lowest states are too close to rank with confidence. One of them has a net moment of 0.5 μB per formula unit, and the values are for another. Spins are opposed in half of the Ce–Ce pairs at 7.10 Å and in all at 7.34 Å. The spins form alternating (0 1 −1) layers, 4.9 Å apart.", "This is the lowest state found from 28 collinear starts. The list's distances and energies, per Ce, are from rougher runs with fewer k-points, on one structure close to the final one. With the two compared states relaxed and with the full k-points, this state lies 38 meV per Ce below parallel spins. The order that is lowest in the list has no final run to set against this one, so the pattern of the opposed spins is in doubt. In the list, the lowest state with parallel spins has a net 0.5 μB per formula unit, and the compared run has 1.0. The list leaves out further states, from +4.7 up.", "The states in the list of orders may have different fillings of the f orbitals, and much of their differences in energy may not be a coupling of the spins.", "A start with parallel spins that is relaxed from this order's structure ends 4.7 meV per Ce above it. So the larger difference holds a change of structure, and isn't only a coupling of the spins."]}}